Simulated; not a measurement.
{"formula": "LaNi3ZnAl", "space_group": "P2/m", "property": "Bader charges", "method": {"name": "r²SCAN, with Bader's analysis of the density", "program": "our DFT code", "known_error": "In our tests on over 100 crystals, our DFT code's and VASP's mean charges of an element differed by 0.01 e in the median, and by about 0.3 e at most, in perchlorates, where our DFT code's match a calculation with all the electrons."}, "notes": ["Sites are numbered by element in the order of the structure's list, and are given only where an element's atoms differ by 0.05 e or more.", "A Bader charge is not an oxidation state: in a salt it's usually smaller, and in an alloy it also counts how the atoms share the space.", "Our own script averages the atoms' charges, and gives any maximum of the density on a bond between two like atoms of a non-metal or metalloid to those atoms.", "Electrons between the atoms, as in an electride, count as an atom's unless the density has a maximum there."], "structure": {"cell": {"a": 5.046, "b": 4.048, "c": 5.209, "beta": 118.93}, "sites": [["La", "1a", 0, 0, 0], ["Ni", "1h", 0.5, 0.5, 0.5], ["Ni", "2m", 0.3271, 0, 0.6555], ["Zn", "1e", 0.5, 0.5, 0], ["Al", "1f", 0, 0.5, 0.5]], "relaxed_in": "r²SCAN", "starting_structure": "a calculated one, made by putting other elements into a structure from the Materials Project or the Crystallography Open Database and relaxing it with the learned potential PET-OMat"}, "values": {"mean_charges_e": {"La": 1.4, "Ni": -0.81, "Zn": -0.32, "Al": 1.34}, "charges_of_unlike_sites_e": {"Ni1": -0.73, "Ni2": -0.84}, "mean_basin_volumes_Å3": {"La": 20.5, "Ni": 15.8, "Zn": 15.7, "Al": 9.4}}, "ground_state": {"method": "r²SCAN", "program": "our DFT code", "energy_above_hull_meV_per_atom": 56, "magnetic_order": "none"}, "run_times": {"this_property": ["Our DFT code, r²SCAN single point with Bader charges (6 atoms, 960 k-points): 48 s on 4 vCPUs (AMD EPYC)."]}}